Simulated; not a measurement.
{"formula": "Ca2CrPt4Ge3", "space_group": "P-4m2", "property": "plasma frequency and Fermi velocity", "method": {"name": "r²SCAN", "program": "The DFT code and BoltzTraP2 26.3.1", "known_error": "In our tests on 28 metals, its plasma frequencies missed the measured ones by 13% in the median and were mostly too high, most of all in the magnets Fe and FeSn, at 1.7 and 2.6 times the measured."}, "notes": ["BoltzTraP2 interpolated the bands from 918 irreducible k-points. The sums over the Fermi surface are at 300 K, without spin–orbit coupling. The plasma frequency is Drude's, unscreened. All electrons are taken to have one mean free path λ, which isn't calculated. Correlations that make electrons heavier are left out.", "These are the figures of the magnetic order that is given, and can change much with that order.", "The remaining notes are on the crystal's structure and ground state.", "r²SCAN puts the magnetic metals Cr, Fe and Co too low in energy beside many of their compounds, so one that has been made can seem unstable, most of all where that element is among its competing phases.", "r²SCAN can give a metal moments that are too large, or that the real one lacks, and can choose the wrong order."], "values": {"plasma_frequency_eV": 2.58, "rms_fermi_velocity_1e5_m_per_s": 3.09, "resistivity_times_mean_free_path_1e-16_ohm_m2": 25.4, "lowest_plasma_frequency_eV": 1.03, "highest_plasma_frequency_eV": 3.08, "resistivity_times_mean_free_path_along_best_axis_1e-16_ohm_m2": 18.1, "resistivity_times_mean_free_path_along_worst_axis_1e-16_ohm_m2": 136}, "structure": {"cell": {"a": 4.163, "c": 10.701}, "sites": [["Ca", "2g", 0, 0.5, 0.252], ["Cr", "1a", 0, 0, 0], ["Pt", "1c", 0.5, 0.5, 0.5], ["Pt", "1d", 0, 0, 0.5], ["Pt", "2g", 0, 0.5, 0.8616], ["Ge", "1b", 0.5, 0.5, 0], ["Ge", "2g", 0, 0.5, 0.6355]], "relaxed_in": "r²SCAN", "starting_structure": "a calculated one from the Alexandria database"}, "ground_state": {"method": "r²SCAN", "program": "dft", "energy_above_hull_meV_per_atom": 29, "magnetic_order": "antiferromagnetic"}, "notes_on_the_results": {"notes": ["The plasma frequency is 3.08 eV in the ab plane and 1.03 along c, with a root mean square of 2.58. On their own k-mesh, these sums have 0.50 states per eV and atom at the Fermi level.", "The resistivity times λ is 18.1 × 10⁻¹⁶ Ω m² in the ab plane and 136 along c, with a harmonic mean of 25.4."]}, "run_times": {"this_property": ["r²SCAN single point with band energies, 11 runs (20 atoms, 243 k-points, spin-polarised): from 51 s (bands at 30 k-points) to 4.2 min (bands at 320 k-points) on 16 vCPUs (AMD EPYC), summing to 36 min.", "BoltzTraP2, band interpolation and Boltzmann transport, 5 runs (20 atoms): from 4 s (18 bands, 30 irreducible k-points) to 13 s (18 bands, 918 irreducible k-points) on 4 vCPUs (AMD EPYC), summing to 32 s.", "Together these used 9.6 vCPU-hours."]}}